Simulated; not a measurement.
{"formula": "BiAsS3", "space_group": "Pnma", "property": "surface energy and band edges", "of": {"face": "(1 0 1)", "termination": "S, with AsS at 1.54 Å and S at 1.93 Å beneath it as cut"}, "method": {"name": "r²SCAN+rVV10 on a slab, with HSE06 for the band edges that are marked so", "program": "dft", "known_error": "In our tests on ten faces, ionisation energies were on average 0.4 eV off in HSE06 and 0.8 in r²SCAN, and up to 1.1 and 1.7 too low (MgO), and seven faces' affinities 0.3 and 0.4 eV off on average, and up to 0.9 and 1.2; the surface energy is untested."}, "notes": ["The band edges are the crystal's own, and leave out the face's states in the gap.", "Layers, chains or molecules can stay where the learned potential left them, with forces under the limit, so the outer atoms' moves are unsure.", "The cut isn't flat, but goes round some atoms.", "The cut breaks only long contacts, 3.3 Bi–S (3.10 Å) per nm², for the two new faces together.", "The slab is bare and stoichiometric. A learned potential (PET-OMat) chose its cut and starting positions, from which r²SCAN+rVV10 relaxed it, with its middle held. A reconstruction may have been missed.", "The remaining notes are on the crystal's structure and ground state.", "With spin–orbit coupling a gap in r²SCAN+rVV10 is usually too narrow, so it needn't be nearer the real one than the gap without."], "caution": "The crystal's structure or ground state is in some doubt; see the notes after the results.", "values": {"surface_energy_J_per_m2": 0.34, "ionisation_energy_eV": 6.09, "electron_affinity_eV": 5.07, "ionisation_energy_hse06_eV": 6.31, "electron_affinity_hse06_eV": 4.9, "gap_at_face_eV": 0.75, "filled_surface_states_above_valence_top_eV": 0.12, "empty_surface_states_below_conduction_bottom_eV": 0.15, "tensile_surface_stress_averaged_over_directions_N_per_m": 0.3, "outer_atoms_move_out_from_slab_middle_A": {"S": 0.24}}, "structure": {"cell": {"a": 9.406, "b": 3.783, "c": 13.197}, "sites": [["Bi", "4c", 0.0041, 0.25, 0.1391], ["As", "4c", 0.1549, 0.25, 0.5696], ["S", "4c", 0.1611, 0.25, 0.973], ["S", "4c", 0.3028, 0.25, 0.7099], ["S", "4c", 0.4859, 0.25, 0.1263]], "relaxed_in": "r²SCAN+rVV10", "starting_structure": "a calculated one from the Alexandria database", "slab": {"atoms": 60, "thickness_A": 23.0, "surface_cell": {"a": 3.78, "b": 16.21, "gamma": 90.0}}}, "ground_state": {"method": "r²SCAN+rVV10", "program": "dft", "energy_above_hull_meV_per_atom": 49, "magnetic_order": "none"}, "notes_on_the_results": {"notes": ["The values leave out spin–orbit coupling, which takes the crystal's gap from 1.01 to 0.90 eV, and can move both band edges.", "The remaining notes are on the crystal's structure and ground state.", "Spin–orbit coupling narrows the gap in r²SCAN+rVV10 little, if at all. In our tests on such compounds of Pb, Bi or Po, that gap was typically 20 to 30% narrower than HSE06's, which may itself be too wide."]}, "run_times": {"this_property": ["The learned potential PET-OMat, first guess at the structure, which DFT may not use (20 atoms): 12 s on 4 vCPUs (AMD EPYC).", "The learned potential PET-OMat, screening and relaxations of candidate slabs, 3 runs (at most 128 atoms): from 72 s (1 face) to 8.3 min (14 faces) on 16 vCPUs (AMD EPYC), summing to 11 min.", "r²SCAN+rVV10 relaxation in a fixed cell, 6 runs (cell with vacuum): from 17 s (20 atoms, 10 k-points, 8 steps) to 91 s (60 atoms, 10 k-points, 8 steps) on 16 vCPUs (AMD EPYC), summing to 5.1 min.", "r²SCAN+rVV10 single point, 5 runs: from 17 s (20 atoms, 36 k-points) to 35 s (40 atoms, 4 k-points, cell with vacuum) on 4 vCPUs (AMD EPYC), summing to 1.9 min.", "r²SCAN+rVV10 single point, 7 runs: from 12 s (20 atoms, 80 k-points) to 40 s (60 atoms, 16 k-points, cell with vacuum) on 16 vCPUs (AMD EPYC), summing to 2.8 min.", "r²SCAN+rVV10 single point with band energies, 3 runs (bands at 21 k-points, cell with vacuum): from 49 s (40 atoms, 18 k-points) to 99 s (60 atoms, 16 k-points) on 16 vCPUs (AMD EPYC), summing to 4.1 min.", "r²SCAN+rVV10 single point with band energies, 2 runs (20 atoms, bands at 1 k-point): 11 s (24 k-points) and 16 s (32 k-points) on 4 vCPUs (AMD EPYC).", "HSE06 single point with band energies (20 atoms, 32 k-points, bands at 7 k-points): 34 s on 32 vCPUs (AMD EPYC).", "HSE06 single point, 3 runs (cell with vacuum): from 32 s (20 atoms, 8 k-points) to 1.7 min (40 atoms, 5 k-points) on 16 vCPUs (AMD EPYC), summing to 3.5 min.", "Together these used 7.6 vCPU-hours.", "These runs were for 3 cuts of its faces together."]}}